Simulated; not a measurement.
{"material": "amorphous SiO₂/largely crystalline HfO₂ with an oxide layer of 75% Ti and 25% Be", "family": "dipole layers between amorphous silica and largely crystalline hafnia", "design": {"dopant": "Ti", "codopant": "Be", "share": 25}, "added_cations_1e14_per_cm2": {"Be": 1.81, "Ti": 5.44}, "method": "Learned potentials made this structure. NEP89 quenched the two films, and PET-MAD relaxed them, and then, with every mass set to 25 u, melted the middle of the stack at 5000 K, held it at 3200 K for 4.5 ps, cooled it to 1400 K in 9 ps and then to 100 K, and relaxed it. r²SCAN at 500 eV (PAW, Γ point, dipole correction) then relaxed it for up to 12 steps, towards 0.12 eV/Å. Atoms tagged 0 stayed where the potentials put them, and those tagged 2 moved as one body. The undoped stacks' and crystalline oxides' values were calculated beforehand in the DFT code, with the same PAW files. A threshold shift is the vacuum step of a blank, which is the same stack with a layer of HfO₂, less this stack's.", "check_against_measurements": "This method missed its check: for six elements, differences between mean shifts were 0.32 V off, where 0.25 was allowed and predicting no change gives 0.44. That supports a large change's direction, and not its size. The other quantities are unchecked. No measured shift was compared for Be. Measured with Ti alone, in other stacks: about +0.25 V for 1 nm of its oxide (Maeng et al., Applied Physics Letters 96, 082905, 2010).", "limits": "There is no silicon channel, gate metal or fixed charge, and the layer was put at the interface by hand. The potentials have no explicit long-range electrostatics. PET-MAD's energies favour large dipoles more than r²SCAN's do, so it probably exaggerates differences between layers. The slab's free faces can set its gap. The melt's height is fixed by an assumed volume for each oxide, which the added thickness mostly repeats.", "note": "This is one small glass. Its step scatters from glass to glass by 0.6 to 1.2 V, depending on the layer, so only the mean of many is a prediction. A state's shares are as the DFT code divides it among the atoms, and another division would give other shares.", "zero_of_the_shifts": "The blank only adds HfO₂ to HfO₂, which should shift nothing, yet its vacuum step lies 0.26 ± 0.05 V from that of the stack with no layer, for an unknown cause. So the zero of these shifts is unsure by about that much, and those from the blank were mostly more negative than the measured ones. This layer's mean shift is negative from the blank and positive from the stack with no layer, so the calculation doesn't show which way it moves a threshold.", "threshold_shift_of_all_cells_V": {"mean": -0.066, "standard_error": 0.066, "cells": 126, "mean_from_the_stack_with_no_layer": 0.199}, "r2SCAN": {"vacuum_step_hafnia_less_silica_eV": -1.75, "slab_gap_eV": 2.557, "highest_filled_state_shares": {"O": 0.96, "Si": 0.04, "Hf": 0.0, "Ti": 0.0, "Be": 0.0}, "lowest_empty_state_shares": {"O": 0.19, "Si": 0.0, "Hf": 0.02, "Ti": 0.78, "Be": 0.0}, "threshold_shift_V": 0.799, "largest_force_left_eV_per_angstrom": 0.096, "dopants": {"Be": {"effective_coordination_number": 3.27, "oxygen_bond_angstrom": 1.603, "share_of_its_oxygens_on_Si": 0.29, "share_of_its_oxygens_on_Hf": 0.57}, "Ti": {"effective_coordination_number": 4.37, "oxygen_bond_angstrom": 1.873, "share_of_its_oxygens_on_Si": 0.36, "share_of_its_oxygens_on_Hf": 0.56}}, "Si_O_Si_bridges": 42, "oxygens_on_one_Si": 13, "O_O_bonds": 0}, "structure_from_the_learned_potentials": {"cell_angstrom": [10.5, 10.5, 28.0], "elements": "O O O O Si O O Si O O O Si O O Si O O Si O O O O O O O O O O Si O Si O Si O O Si O Si O O O O Si O Si O O Si O O Si Si Si O O Si O O O O O Si Si O Si Si O Si Si Si O O O O O O O O O O Hf Hf Hf Hf Hf O Hf O O Hf Hf O O O O O O O O Hf O O O Hf Hf O Hf O O Hf Hf O Hf O O Hf O O O O O O Hf O O Hf Hf Hf O O Hf Hf Hf O Hf O O O O O O O O O Ti O O O O Be Ti Ti O Be O O O Ti Ti O O O O Ti O O", "tags": "0100001010110000100011001011011001110111011010101010100011111110001101102121212122212111221212222211221212211112222121111221121121112222111112211111111111111111111111", "positions_angstrom": [[1.927, 1.31, 7.399], [2.869, 3.827, 10.748], [3.949, 4.829, 5.628], [0.362, 1.265, 5.278], [1.901, 1.433, 5.766], [4.692, 8.739, 5.144], [4.332, 5.982, 10.896], [2.369, 4.428, 5.758], [0.7, 1.911, 14.484], [0.579, 6.617, 7.202], [4.524, 4.019, 16.888], [5.628, 6.692, 10.246], [9.398, 4.539, 6.979], [5.057, 4.369, 7.829], [8.849, 8.543, 5.824], [2.846, 0.21, 5.252], [2.832, 1.275, 10.129], [0.757, 1.27, 8.516], [10.086, 7.746, 5.103], [2.122, 8.178, 5.623], [7.746, 8.203, 13.797], [9.225, 5.642, 11.624], [7.41, 8.107, 5.191], [7.438, 3.297, 8.204], [4.908, 1.165, 11.755], [5.612, 6.641, 6.438], [5.098, 7.868, 9.256], [8.542, 1.227, 14.456], [5.364, 5.053, 6.398], [4.233, 0.127, 17.141], [6.027, 2.473, 11.52], [6.166, 9.104, 7.262], [8.04, 3.655, 6.727], [5.205, 3.803, 12.196], [0.061, 5.229, 9.316], [9.592, 8.992, 8.869], [9.86, 1.13, 7.711], [1.941, 2.536, 10.661], [1.881, 3.722, 15.784], [0.769, 2.502, 9.523], [2.357, 2.89, 5.205], [0.4, 4.634, 13.68], [6.726, 8.493, 12.565], [6.804, 4.389, 5.917], [0.574, 3.514, 14.893], [1.598, 4.3, 7.214], [3.467, 9.525, 11.308], [5.981, 8.136, 5.954], [8.392, 9.912, 9.592], [1.528, 5.65, 5.003], [4.046, 0.352, 10.593], [9.491, 1.085, 6.124], [6.188, 4.035, 8.943], [8.904, 10.156, 5.672], [3.611, 9.394, 7.45], [0.962, 7.053, 5.685], [7.405, 1.697, 10.906], [1.088, 6.5, 11.463], [9.819, 7.703, 9.851], [0.455, 10.015, 8.954], [6.546, 5.518, 9.58], [8.16, 0.264, 10.964], [3.908, 4.648, 11.714], [8.875, 8.168, 7.398], [4.966, 9.235, 8.341], [0.256, 5.11, 7.717], [2.865, 7.709, 13.172], [10.229, 6.272, 10.55], [3.306, 9.262, 5.851], [3.594, 9.035, 12.844], [5.019, 10.479, 9.372], [8.444, 2.309, 5.904], [2.588, 6.587, 22.934], [2.61, 0.148, 19.417], [2.583, 1.338, 22.937], [2.925, 2.51, 18.421], [6.085, 9.027, 22.993], [6.541, 2.194, 13.226], [4.332, 1.377, 20.983], [6.532, 3.226, 15.689], [9.586, 5.216, 21.463], [4.336, 2.631, 22.567], [0.837, 7.879, 22.565], [2.552, 4.42, 17.52], [7.834, 7.88, 22.565], [3.325, 10.376, 13.802], [0.618, 6.678, 18.937], [9.724, 0.393, 19.17], [7.835, 1.38, 20.982], [0.836, 2.629, 22.566], [1.144, 1.445, 18.866], [2.586, 9.028, 22.997], [1.151, 0.424, 17.108], [0.837, 4.101, 21.177], [0.832, 1.379, 20.981], [2.586, 3.779, 22.995], [9.584, 6.584, 22.935], [7.833, 6.63, 20.98], [9.42, 8.044, 19.015], [7.737, 6.732, 15.267], [6.084, 6.586, 22.935], [9.586, 3.775, 22.988], [1.085, 8.21, 17.644], [2.588, 10.466, 21.468], [9.897, 9.418, 17.535], [6.085, 1.338, 22.937], [6.085, 5.216, 21.464], [1.186, 2.202, 12.018], [9.499, 5.426, 19.248], [7.665, 6.956, 18.726], [4.371, 1.118, 18.9], [7.835, 9.353, 21.177], [6.086, 10.466, 21.467], [9.586, 9.024, 22.988], [6.086, 3.778, 22.992], [7.72, 1.264, 18.818], [4.333, 6.628, 20.978], [9.616, 3.585, 15.736], [5.862, 7.108, 15.515], [8.208, 0.218, 17.118], [6.117, 8.075, 18.149], [4.335, 4.101, 21.178], [4.335, 7.878, 22.565], [4.234, 1.818, 15.125], [3.087, 5.048, 13.05], [7.836, 2.631, 22.566], [5.346, 0.699, 13.875], [2.73, 0.37, 15.82], [4.336, 9.351, 21.178], [0.982, 6.964, 14.714], [6.397, 4.14, 17.718], [5.213, 8.675, 16.535], [9.587, 10.466, 21.465], [0.839, 9.352, 21.178], [2.586, 5.216, 21.465], [7.835, 4.102, 21.176], [6.148, 0.089, 19.356], [5.937, 2.425, 18.628], [9.079, 3.135, 12.825], [0.483, 3.24, 18.233], [5.583, 3.001, 9.994], [9.586, 1.334, 22.938], [0.834, 6.627, 20.98], [2.253, 5.428, 19.279], [7.885, 3.145, 14.408], [6.23, 10.07, 15.325], [3.145, 8.848, 15.889], [8.426, 8.069, 16.624], [5.236, 8.995, 13.159], [9.376, 4.781, 12.884], [9.681, 4.281, 17.586], [1.931, 7.382, 16.151], [9.56, 0.392, 11.79], [4.938, 3.072, 15.74], [7.16, 9.912, 11.949], [8.25, 3.122, 18.125], [6.338, 5.398, 19.24], [8.31, 10.156, 15.292], [10.18, 1.697, 12.905], [8.107, 5.024, 14.11], [6.497, 7.355, 11.473], [3.131, 6.258, 16.729], [9.981, 9.649, 15.47], [1.684, 6.206, 13.126], [0.557, 5.623, 17.192], [7.866, 5.564, 17.088]]}, "structure_after_r2SCAN": {"cell_angstrom": [10.5, 10.5, 28.0], "elements": "O O O O Si O O Si O O O Si O O Si O O Si O O O O O O O O O O Si O Si O Si O O Si O Si O O O O Si O Si O O Si O O Si Si Si O O Si O O O O O Si Si O Si Si O Si Si Si O O O O O O O O O O Hf Hf Hf Hf Hf O Hf O O Hf Hf O O O O O O O O Hf O O O Hf Hf O Hf O O Hf Hf O Hf O O Hf O O O O O O Hf O O Hf Hf Hf O O Hf Hf Hf O Hf O O O O O O O O O Ti O O O O Be Ti Ti O Be O O O Ti Ti O O O O Ti O O", "tags": "0100001010110000100011001011011001110111011010101010100011111110001101102121212122212111221212222211221212211112222121111221121121112222111112211111111111111111111111", "positions_angstrom": [[1.927, 1.31, 7.399], [2.886, 3.842, 10.739], [3.949, 4.829, 5.628], [0.362, 1.265, 5.278], [1.901, 1.433, 5.766], [4.692, 8.739, 5.144], [4.357, 5.988, 10.901], [2.369, 4.428, 5.758], [0.73, 1.882, 14.44], [0.579, 6.617, 7.202], [4.579, 4.012, 16.822], [5.64, 6.693, 10.22], [9.398, 4.539, 6.979], [5.057, 4.369, 7.829], [8.849, 8.543, 5.824], [2.846, 0.21, 5.252], [2.874, 1.295, 10.077], [0.757, 1.27, 8.516], [10.086, 7.746, 5.103], [2.122, 8.178, 5.623], [7.78, 8.2, 13.736], [9.26, 5.652, 11.606], [7.41, 8.107, 5.191], [7.438, 3.297, 8.204], [4.926, 1.168, 11.73], [5.612, 6.641, 6.438], [5.086, 7.864, 9.246], [8.575, 1.219, 14.408], [5.364, 5.053, 6.398], [4.281, 0.097, 17.075], [6.046, 2.473, 11.486], [6.166, 9.104, 7.262], [8.04, 3.655, 6.727], [5.225, 3.798, 12.177], [0.069, 5.218, 9.311], [9.6, 8.991, 8.854], [9.86, 1.13, 7.711], [1.978, 2.539, 10.629], [1.93, 3.703, 15.716], [0.781, 2.504, 9.52], [2.357, 2.89, 5.205], [0.445, 4.599, 13.613], [6.753, 8.497, 12.512], [6.804, 4.389, 5.917], [0.622, 3.492, 14.828], [1.598, 4.3, 7.214], [3.467, 9.541, 11.269], [5.981, 8.136, 5.954], [8.389, 9.9, 9.562], [1.528, 5.65, 5.003], [4.068, 0.363, 10.564], [9.491, 1.085, 6.124], [6.193, 4.039, 8.931], [8.904, 10.156, 5.672], [3.611, 9.394, 7.45], [0.962, 7.053, 5.685], [7.422, 1.701, 10.864], [1.139, 6.484, 11.409], [9.843, 7.711, 9.841], [0.461, 10.023, 8.957], [6.556, 5.52, 9.558], [8.17, 0.267, 10.92], [3.93, 4.651, 11.706], [8.875, 8.168, 7.398], [4.966, 9.235, 8.341], [0.256, 5.11, 7.717], [2.86, 7.726, 13.145], [10.256, 6.28, 10.524], [3.306, 9.262, 5.851], [3.613, 9.033, 12.796], [5.059, 10.481, 9.362], [8.444, 2.309, 5.904], [2.636, 6.575, 22.851], [2.659, 0.141, 19.34], [2.632, 1.326, 22.854], [2.968, 2.474, 18.301], [6.133, 9.016, 22.91], [6.581, 2.18, 13.181], [4.381, 1.366, 20.9], [6.581, 3.192, 15.629], [9.634, 5.204, 21.379], [4.384, 2.619, 22.484], [0.885, 7.868, 22.481], [2.612, 4.406, 17.436], [7.882, 7.868, 22.481], [3.363, 10.376, 13.754], [0.667, 6.654, 18.851], [9.773, 0.366, 19.098], [7.883, 1.368, 20.899], [0.884, 2.618, 22.482], [1.191, 1.425, 18.783], [2.634, 9.016, 22.913], [1.193, 0.394, 17.041], [0.885, 4.09, 21.093], [0.88, 1.367, 20.898], [2.634, 3.767, 22.911], [9.632, 6.572, 22.852], [7.881, 6.618, 20.897], [9.465, 8.018, 18.926], [7.779, 6.722, 15.192], [6.132, 6.575, 22.851], [9.634, 3.764, 22.905], [1.135, 8.187, 17.57], [2.636, 10.454, 21.384], [9.946, 9.397, 17.457], [6.133, 1.326, 22.854], [6.134, 5.204, 21.38], [1.259, 2.164, 12.0], [9.551, 5.403, 19.175], [7.711, 6.935, 18.642], [4.423, 1.101, 18.819], [7.883, 9.341, 21.094], [6.134, 10.455, 21.384], [9.634, 9.012, 22.905], [6.134, 3.766, 22.908], [7.767, 1.243, 18.738], [4.382, 6.616, 20.894], [9.672, 3.572, 15.675], [5.91, 7.09, 15.441], [8.253, 0.192, 17.045], [6.162, 8.049, 18.07], [4.383, 4.089, 21.094], [4.383, 7.866, 22.481], [4.282, 1.808, 15.08], [3.119, 5.054, 13.049], [7.884, 2.619, 22.482], [5.385, 0.682, 13.836], [2.774, 0.369, 15.761], [4.384, 9.339, 21.095], [0.958, 6.94, 14.659], [6.456, 4.119, 17.648], [5.235, 8.641, 16.465], [9.635, 10.454, 21.382], [0.888, 9.34, 21.095], [2.634, 5.204, 21.381], [7.883, 4.091, 21.092], [6.195, 0.075, 19.272], [5.988, 2.411, 18.56], [9.123, 3.114, 12.767], [0.538, 3.229, 18.171], [5.584, 3.002, 9.975], [9.634, 1.322, 22.854], [0.883, 6.615, 20.897], [2.306, 5.412, 19.191], [7.922, 3.128, 14.341], [6.251, 10.04, 15.274], [3.169, 8.845, 15.818], [8.472, 8.052, 16.544], [5.255, 8.975, 13.1], [9.423, 4.756, 12.836], [9.731, 4.258, 17.518], [1.966, 7.372, 16.063], [9.576, 0.38, 11.74], [4.992, 3.062, 15.679], [7.174, 9.93, 11.925], [8.303, 3.094, 18.053], [6.391, 5.378, 19.166], [8.351, 10.136, 15.224], [10.223, 1.673, 12.841], [8.15, 4.997, 14.058], [6.54, 7.363, 11.419], [3.179, 6.254, 16.632], [10.023, 9.631, 15.39], [1.703, 6.198, 13.083], [0.603, 5.604, 17.117], [7.915, 5.547, 17.01]]}, "run_times": ["melt and quench of 2 cells with the learned potential PET-MAD, 64 runs (166 atoms): 2,324 to 5,666 s each on 4 vCPUs (AMD EPYC, Intel Xeon).", "r²SCAN relaxation, 128 runs (166 atoms): 115 to 806 s each on 16 vCPUs (AMD EPYC, Intel Xeon).", "HSE06 single point, 4 runs (166 atoms): 637 to 804 s each on 16 vCPUs (AMD EPYC, Intel Xeon)."]}